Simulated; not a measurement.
{"formula": "ZnGa2O4", "space_group": "Imma", "property": "Seebeck coefficient against doping and temperature", "of": {"carriers": "holes"}, "method": {"name": "Boltzmann equation at a constant relaxation time, on HSE06's bands with spin–orbit coupling, as our own script fitted them to its levels and r²SCAN's", "program": "The DFT code and BoltzTraP2 26.3.1"}, "notes": ["BoltzTraP2 interpolated the bands from 281 k-points that symmetry leaves distinct, and misses further points near the edges by about 1 meV.", "Each mass is that of one parabolic band with as many holes and the same conductivity or Seebeck coefficient.", "While one sign of carrier conducts, the coefficient depends on how the relaxation time changes with energy, and not on its length. The second set of values has scattering in proportion to the density of states, which in doped crystals missed measurements by more, nearly always falling short, and sometimes had the wrong sign.", "Doping only moves the Fermi level in the static crystal's bands, which is crude at 10²¹ per cm³. Phonon drag and polarons are left out, and whether the crystal can be so doped or so heated isn't calculated.", "The remaining notes are on the crystal's structure and ground state.", "The gap of an oxide of Zn, Cd, In or tetravalent Sn in r²SCAN is often half the real one."], "caution": "Some of these results are doubtful; see the notes after them.", "values": {"net_doping_per_cm3": [1e+18, 1e+19, 1e+20, 1e+21], "seebeck_coefficient_microvolt_per_K": {"300 K": [742, 544, 346, 146], "600 K": [787, 589, 390, 189], "900 K": [821, 623, 424, 226]}, "seebeck_coefficient_with_scattering_by_density_of_states_microvolt_per_K": {"300 K": [738, 540, 344, 159], "600 K": [789, 591, 392, 190], "900 K": [810, 612, 413, 211]}, "seebeck_coefficient_by_axis_microvolt_per_K": {"a": {"300 K": [744, 546, 347, 147], "600 K": [781, 582, 383, 180], "900 K": [801, 602, 403, 201]}, "b": {"300 K": [682, 484, 285, 81], "600 K": [830, 634, 438, 278], "900 K": [971, 773, 576, 391]}, "c": {"300 K": [890, 696, 502, 327], "600 K": [1036, 839, 640, 429], "900 K": [1021, 823, 624, 414]}}, "conductivity_over_relaxation_time_1e18_per_ohm_m_s": {"300 K": [0.012, 0.12, 1.2, 12], "600 K": [0.01, 0.1, 1.0, 9.9], "900 K": [0.0092, 0.091, 0.91, 8.7]}, "conductivity_over_relaxation_time_by_axis_1e18_per_ohm_m_s": {"a": {"300 K": [0.035, 0.35, 3.5, 34], "600 K": [0.03, 0.3, 3.0, 28], "900 K": [0.025, 0.25, 2.4, 23]}, "b": {"300 K": [0.0013, 0.013, 0.12, 0.84], "600 K": [0.00089, 0.0089, 0.088, 0.81], "900 K": [0.0013, 0.013, 0.13, 1.4]}, "c": {"300 K": [0.00011, 0.0012, 0.012, 0.15], "600 K": [0.00061, 0.0061, 0.062, 0.78], "900 K": [0.0016, 0.016, 0.16, 1.8]}}, "fermi_level_below_the_valence_band_top_eV": {"300 K": [-0.17, -0.11, -0.05, 0.03], "600 K": [-0.38, -0.26, -0.14, 0.0], "900 K": [-0.6, -0.42, -0.24, -0.05]}, "conductivity_mass_in_electron_masses": {"300 K": [2.3, 2.3, 2.3, 2.4], "600 K": [2.7, 2.7, 2.7, 2.8], "900 K": [3.1, 3.1, 3.1, 3.2]}, "seebeck_mass_in_electron_masses": {"300 K": [6.9, 6.9, 6.8, 5.9], "600 K": [4.9, 4.9, 4.8, 4.4], "900 K": [4.2, 4.2, 4.2, 4.0]}, "highest_power_factor_over_relaxation_time_1e10_W_per_m_K2_s": {"300 K": 26, "600 K": 36, "900 K": 45}, "doping_at_that_power_factor_per_cm3": {"300 K": 7e+20, "600 K": 1e+21, "900 K": 1e+21}, "seebeck_coefficient_at_that_power_factor_microvolt_per_K": {"300 K": 183, "600 K": 189, "900 K": 226}, "gap_of_these_bands_eV": 3.37}, "structure": {"cell": {"a": 5.811, "b": 5.934, "c": 8.328}, "sites": [["Zn", "4c", 0.25, 0.25, 0.25], ["Ga", "4a", 0, 0, 0], ["Ga", "4e", 0, 0.25, 0.6347], ["O", "8h", 0, 0.005, 0.2354], ["O", "8i", 0.2352, 0.25, 0.9979]], "relaxed_in": "r²SCAN", "starting_structure": "a guess, made by putting other elements into another crystal's structure, and relaxing or resizing it with learned potentials"}, "ground_state": {"method": "r²SCAN", "program": "dft", "energy_above_hull_meV_per_atom": 57, "magnetic_order": "none"}, "notes_on_the_results": {"notes": ["The bands are r²SCAN's, corrected by a fit to HSE06's own levels at 38 k-points. Near the edges the fit misses a point that is left out of it by about 3 meV, on average.", "The bands have a gap of 3.37 eV, against a gap of 2.08 eV in r²SCAN with spin–orbit coupling.", "Within 0.3 eV of their top, the valence bands have maxima at Γ (one valley), at Γ (one valley, 0.21 eV lower) and at Γ (one valley, 0.28 eV lower).", "The values without an axis are for grains of all orientations side by side. It can conduct under 5% as well along b and along c as it does at best, so the coefficient there is of little use.", "The highest power factor is sought among the dopings of 10¹⁷ to 10²¹ per cm³ that give the coefficient the carriers' own sign, and leave the Fermi level within 0.5 eV of the gap. At 600 and 900 K it is still rising at one of those limits.", "The remaining notes are on the crystal's structure and ground state.", "The crystal lies 57 meV per atom above another structure of this formula, one from the Materials Project in space group Fd-3m."], "on_the_method": {"known_error": "In our only tests with gaps over 1 eV in r²SCAN, on three oxides and TiCoSb, whose gaps reach 2.2 eV, it fell short of all 14 measured coefficients, typically by a third."}}, "run_times": {"this_property": ["r²SCAN+SOC single point with band energies, 7 runs (14 atoms, 4×4×4 k-mesh): from 8 s (bands at 8 k-points) to 24 s (bands at 91 k-points) on 16 vCPUs (AMD EPYC), summing to 1.8 min.", "Gaussian-process model of a hybrid's correction to the bands, 3 runs: 1 to 2 s each on 4 vCPUs, summing to 5 s.", "HSE06+SOC single point with band energies, 2 runs (14 atoms, 3×3×3 k-mesh, light settings): 75 s (bands at 12 k-points) and 85 s (bands at 18 k-points) on 16 vCPUs (AMD EPYC).", "BoltzTraP2, band interpolation and Boltzmann transport (14 atoms, 8 bands, 281 irreducible k-points): 8 s on 4 vCPUs (AMD EPYC).", "BoltzTraP2, band interpolation and search for valleys (14 atoms, 8 bands, 281 irreducible k-points): 4 s on 4 vCPUs (AMD EPYC).", "Together these used 73 vCPU-minutes."]}}